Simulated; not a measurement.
{"formula": "Ca2CoO4", "space_group": "P2_1/c", "property": "refractive index and optical absorption", "method": {"name": "r²SCAN+U by independent particles, moved to HSE06's gap, without excitons, local fields, phonons or spin–orbit coupling", "program": "dft", "known_error": "We have no test on magnets, and in our tests on 54 other crystals with direct gaps over 1.2 eV, it missed the refractive index measured below the gap by 3% on average."}, "notes": ["In a magnet one shift for all transitions is crude, and those within an ion's own shell, which colour many such crystals, are missing.", "The onsets share the error of HSE06's gap. In our tests on 44 magnetic insulators of 3d metals, HSE06 missed the measured gap, mostly an edge of absorption, by 0.7 eV on average, and was usually too wide.", "The remaining notes are on the crystal's structure and ground state.", "In our tests on oxides, the gap in r²SCAN with a U missed measured ones by 0.5 eV on average, and was about as often too wide as too narrow.", "r²SCAN+U can choose the wrong magnetic order, or give one to a crystal that really has none."], "caution": "The crystal's structure or ground state is in some doubt; see the notes after the results.", "structure": {"cell": {"a": 5.667, "b": 6.899, "c": 10.365, "beta": 115.63}, "sites": [["Ca", "4e", 0.0041, -0.0021, 0.2992], ["Ca", "4e", 0.2835, 0.6467, 0.564], ["Co", "4e", 0.3597, 0.2185, 0.5832], ["O", "4e", 0.1344, 0.1547, 0.1351], ["O", "4e", 0.2603, 0.5246, 0.0522], ["O", "4e", 0.2932, 0.1562, 0.9187], ["O", "4e", 0.3026, 0.7403, 0.7928]], "relaxed_in": "r²SCAN+U (U = 2.3 eV on Co)", "starting_structure": "a guess, made by putting other elements into another crystal's structure, and relaxing or resizing it with learned potentials"}, "values": {"refractive_index_at_long_wavelengths": 2.07, "electronic_permittivity": 4.3, "refractive_index_at_589_nm": 2.21, "refractive_index_at_589_nm_by_polarisation": {"along c": 2.12, "perpendicular to the bc plane": 2.23, "along b": 2.27}, "birefringence_at_long_wavelengths": 0.112, "birefringence_at_589_nm": 0.147, "abbe_number": 8.7, "onset_of_direct_absorption_at_1_per_μm_eV": 3.06, "onset_above_band_gap_eV": 0.03, "onset_of_direct_absorption_at_10_per_μm_eV": 3.18, "direct_absorption_at_589_nm_per_μm": 0, "efficiency_of_an_ideal_solar_cell_0.5_μm_thick_by_direct_absorption_percent": 3.9}, "ground_state": {"method": "r²SCAN+U", "program": "dft", "energy_above_hull_meV_per_atom": 69, "magnetic_order": "antiferromagnetic"}, "notes_on_the_results": {"notes": ["Every transition is moved up by 1.25 eV, which makes the least direct gap 3.05 eV, as in HSE06. That is also its band gap, to within 0.02 eV.", "The transition across r²SCAN+U's least direct gap is forbidden or nearly so: its Kane energy 2|p|²/m is under 0.01 eV. No transition at that point up to 3.0 eV higher has a mean Kane energy of 1 eV.", "The polarisations' onsets lie close together: their spread, from where one reaches 1 per μm to where all do, is 0.03 eV.", "Up to 10 eV, the mean ε₂, smoothed by 0.1 eV, has peaks of 4.8 at 3.8 eV, 4.1 at 4.4 eV, 2.5 at 5.2 eV and 3.6 at 7.2 eV.", "Sunlight (AM1.5G) offers 1.7 mA/cm² above the band gap of 3.03 eV, of which a film 500 nm thick on a mirror, with no reflection at its front, absorbs 1.5. With only the radiative loss of a perfect absorber with that gap, a film's efficiency would be 3.9%.", "The remaining notes are on the crystal's structure and ground state.", "Another structure of this formula, one built by analogy with a form of Ca₂MnO₄, in space group I4_1/acd, lies 19 meV per atom below the crystal.", "A non-collinear magnetic order, of which none was calculated, is likely to be lower."]}, "run_times": {"this_property": ["HSE06 single point with band energies (56 atoms, 12 k-points, bands at 10 k-points, spin-polarised): 69 s on 32 vCPUs (AMD EPYC).", "r²SCAN+U single point with independent-particle optics (56 atoms, 60 k-points, 524 bands, k·p interpolation between the k-points, spin-polarised): 5.7 min on 16 vCPUs (AMD EPYC).", "r²SCAN+U single point with independent-particle optics (56 atoms, 60 k-points, 1 k-point for the optics, 198 empty bands, spin-polarised): 1.8 min on 16 vCPUs (AMD EPYC).", "Together these used 2.6 vCPU-hours."]}}